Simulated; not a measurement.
{"material": "amorphous B₅₆Ca₃₈Al₆ oxide", "family": "silicate glasses and oxynitrides", "design": {"base": "B", "second": "Al", "second_percent": 6, "third": "Ca", "third_percent": 38, "fourth": null, "fourth_percent": 0, "nitrogen": 0}, "nominal_atomic_percent": {"Al": 2.6, "B": 24.24, "Ca": 16.45, "O": 56.71}, "method": "One cell of this glass, which learned potentials quenched from the melt and DFT then relaxed. One cell's values scatter about the glass's. Springs kept the hot anions from pairing. So fast a quench leaves more disorder than a real glass has, and the composition may really crystallise or unmix. VASP then calculated the cells in r²SCAN+rVV10 at one k-point, without spin. A cell counts as relaxed if no force is over 0.15 eV/Å. A learned potential proposes how the ions follow a strain or a field, and directions in which it slides are pinned. That can leave one cell's modulus a fifth too high. The moduli are Voigt's averages, an upper bound. Neighbours are counted within 1.32 times the cation's usual distance to its three nearest anions, and their means are over the cations. The mean bond length averages each kind of bond's median. The formation energy is from the elements' crystals and molecules, whose runs had their own cutoff and k-meshes, with no correction. The electrons' responses are plain r²SCAN's. The spectrum is of independent electrons on a finer mesh, with the empty bands raised by HSE06's shift. Tauc's line is fitted where α is 30,000 to 200,000 per cm, and no gap is given where it ends well below the cells' lowest transitions. The index is at 633 nm, from ε∞ in a finite field, with that spectrum's dispersion.", "check_against_measurements": {"summary": "Against measurements on dense films and bulk glasses of oxides and oxynitrides, this method's mean error, and its root-mean-square error in a change, were: density 1% low and 5% (45 cases); Young's modulus 18% low and 21% (29 cases); index 1% high and 3% (34 cases); dielectric constant κ 3% low and 37% (76 cases); Tauc gap 13% low and 23% (31 cases, and 1 with no value). Over amorphous materials of all sorts, they were 1% high and 2% for 50 bond lengths, and 1% high and 13% for 53 coordination numbers. No formation energy or thermal conductivity was compared.", "properties": {"density": {"bar": "met", "least_change_taken_as_resolved": "12%"}, "Young's modulus": {"bar": "missed, with an error in a change of 21% (23% among films), against a bar of 11% and 64% for predicting no change", "least_change_taken_as_resolved": "26%"}, "refractive index": {"bar": "missed, with an error in a change of 4.1% among films, against a bar of 3.5% and 19% for predicting no change", "least_change_taken_as_resolved": "7%"}, "dielectric constant κ": {"bar": "missed, with an error in a change of 37% (45% among films), against a bar of 15% and 90% for predicting no change", "least_change_taken_as_resolved": "57%"}, "Tauc gap": {"bar": "missed, with an error in a change of 23%, against a bar of 9% and 39% for predicting no change", "least_change_taken_as_resolved": "26%"}, "mean bond length": {"bar": "missed, with an error in a change of 2.7% among films, against a bar of 2% and 22% for predicting no change", "least_change_taken_as_resolved": "4%"}, "mean coordination number": {"bar": "missed, with an error in a change of 13% (15% among films), against a bar of 10% and 69% for predicting no change", "least_change_taken_as_resolved": "17%"}}}, "atoms_in_the_cell": {"Al": 2, "B": 24, "Ca": 16, "O": 55}, "density_g_per_cm3": 2.8, "youngs_modulus_gpa": 68.561, "mean_coordination": 4.738, "mean_bond_length_angstrom": 1.992, "formation_energy_ev_per_atom": -2.949, "bulk_modulus_gpa": 77.411, "shear_modulus_gpa": 25.348, "failures": [], "structure_from_the_learned_potential": {"cubic_cell_side_angstrom": 10.299, "positions_angstrom": {"Al": [[10.074, 3.007, 3.808], [5.917, 5.259, 0.025]], "B": [[6.523, 8.225, 3.679], [8.745, 5.767, 3.374], [8.843, 9.168, 8.365], [0.33, 4.785, 5.883], [2.014, 5.575, 7.506], [2.607, 8.232, 1.096], [7.029, 8.288, 9.989], [4.958, 2.517, 3.332], [6.189, 0.327, 4.147], [1.657, 3.375, 8.459], [2.389, 2.598, 3.443], [6.765, 6.642, 1.794], [0.884, 9.719, 7.621], [7.763, 3.645, 9.111], [10.266, 1.14, 1.535], [4.593, 2.912, 0.574], [7.719, 6.827, 5.445], [2.619, 4.674, 2.097], [1.649, 6.333, 0.307], [6.3, 5.766, 7.224], [8.091, 0.031, 0.914], [3.93, 8.707, 5.333], [9.688, 7.858, 4.384], [5.239, 0.135, 6.407]], "Ca": [[5.227, 5.628, 4.069], [9.75, 7.967, 1.505], [9.466, 6.191, 8.214], [4.002, 8.009, 8.413], [7.281, 3.159, 2.102], [9.581, 2.291, 7.622], [1.885, 9.991, 3.113], [6.352, 0.966, 8.918], [1.909, 6.531, 4.181], [7.429, 3.613, 5.651], [2.482, 0.819, 9.81], [2.593, 1.215, 6.061], [8.875, 10.273, 5.491], [5.436, 9.894, 1.368], [4.504, 3.89, 7.897], [0.054, 4.022, 0.667]], "O": [[5.892, 5.733, 8.538], [0.754, 4.321, 4.696], [8.196, 8.149, 9.053], [9.46, 0.063, 1.116], [6.27, 0.527, 5.506], [8.966, 2.144, 4.892], [2.518, 2.896, 7.533], [7.646, 9.026, 0.875], [4.503, 1.733, 10.179], [3.307, 9.78, 4.775], [0.345, 6.48, 0.017], [3.229, 6.017, 7.664], [8.098, 6.642, 2.346], [4.462, 4.132, 10.212], [5.67, 4.995, 6.301], [6.581, 7.522, 4.82], [9.03, 4.102, 9.143], [3.761, 7.432, 5.013], [1.39, 4.749, 8.478], [7.964, 5.657, 4.605], [2.164, 9.6, 8.058], [7.01, 3.844, 10.235], [9.953, 6.7, 3.662], [1.266, 0.932, 1.367], [0.509, 0.433, 6.771], [7.434, 6.478, 6.84], [9.679, 2.233, 2.105], [1.757, 7.95, 2.123], [2.019, 5.158, 0.937], [2.103, 3.402, 2.349], [8.847, 7.788, 5.475], [3.314, 5.374, 2.958], [7.271, 1.069, 0.788], [0.981, 2.557, 9.306], [9.129, 4.47, 2.892], [10.246, 9.03, 4.031], [5.94, 7.729, 2.546], [8.322, 0.057, 7.979], [5.896, 3.305, 4.001], [4.872, 2.914, 1.918], [3.63, 2.398, 3.962], [6.727, 6.952, 0.325], [9.581, 4.391, 6.598], [4.84, 9.089, 6.407], [6.954, 9.569, 3.632], [7.284, 2.928, 8.024], [10.183, 8.814, 8.082], [1.159, 5.878, 6.417], [2.647, 7.295, 0.036], [6.106, 5.389, 1.848], [3.311, 9.376, 0.995], [5.509, 1.046, 3.253], [4.75, 1.045, 7.237], [1.351, 1.918, 4.022], [5.889, 8.981, 9.51]]}}, "structure_relaxed_by_dft": {"cubic_cell_side_angstrom": 10.285, "positions_angstrom": {"Al": [[10.053, 2.994, 3.792], [5.888, 5.266, 0.032]], "B": [[6.515, 8.217, 3.673], [8.735, 5.761, 3.37], [8.832, 9.147, 8.348], [0.323, 4.773, 5.865], [2.005, 5.568, 7.488], [2.621, 8.217, 1.091], [7.013, 8.279, 9.972], [4.955, 2.51, 3.329], [6.198, 0.328, 4.146], [1.647, 3.376, 8.468], [2.381, 2.588, 3.436], [6.745, 6.643, 1.798], [0.892, 9.695, 7.606], [7.736, 3.652, 9.095], [10.277, 1.136, 1.523], [4.58, 2.923, 0.572], [7.705, 6.82, 5.446], [2.616, 4.665, 2.087], [1.646, 6.332, 0.299], [6.276, 5.761, 7.222], [8.093, 0.038, 0.906], [3.935, 8.689, 5.337], [9.693, 7.846, 4.389], [5.224, 0.128, 6.406]], "Ca": [[5.218, 5.619, 4.068], [9.731, 7.963, 1.509], [9.462, 6.189, 8.197], [4.018, 7.972, 8.405], [7.271, 3.153, 2.091], [9.566, 2.285, 7.629], [1.916, 9.968, 3.105], [6.344, 0.969, 8.898], [1.915, 6.526, 4.167], [7.417, 3.611, 5.642], [2.498, 0.817, 9.782], [2.585, 1.233, 6.051], [8.875, 10.255, 5.495], [5.438, 9.884, 1.374], [4.521, 3.844, 7.912], [0.037, 4.031, 0.667]], "O": [[5.862, 5.736, 8.535], [0.75, 4.307, 4.676], [8.182, 8.13, 9.04], [9.464, 0.06, 1.105], [6.263, 0.512, 5.508], [8.942, 2.131, 4.877], [2.515, 2.896, 7.543], [7.637, 9.019, 0.876], [4.505, 1.758, 10.132], [3.343, 9.784, 4.775], [0.34, 6.494, 0.009], [3.224, 6.001, 7.647], [8.082, 6.653, 2.352], [4.428, 4.155, 10.217], [5.651, 4.978, 6.302], [6.565, 7.511, 4.814], [9.004, 4.115, 9.136], [3.755, 7.417, 5.002], [1.368, 4.749, 8.463], [7.957, 5.647, 4.604], [2.17, 9.57, 8.052], [6.972, 3.841, 10.215], [9.948, 6.689, 3.656], [1.291, 0.923, 1.36], [0.515, 0.442, 6.774], [7.417, 6.468, 6.839], [9.679, 2.23, 2.092], [1.758, 7.928, 2.112], [1.997, 5.157, 0.939], [2.099, 3.391, 2.339], [8.836, 7.782, 5.473], [3.311, 5.362, 2.953], [7.275, 1.082, 0.772], [0.969, 2.557, 9.317], [9.114, 4.464, 2.876], [10.266, 9.017, 4.043], [5.913, 7.731, 2.543], [8.314, 0.059, 7.978], [5.896, 3.306, 3.993], [4.86, 2.9, 1.913], [3.623, 2.388, 3.962], [6.7, 6.95, 0.327], [9.563, 4.371, 6.586], [4.835, 9.063, 6.42], [6.966, 9.559, 3.622], [7.265, 2.931, 8.003], [10.167, 8.78, 8.044], [1.145, 5.875, 6.399], [2.659, 7.282, 0.026], [6.096, 5.384, 1.857], [3.323, 9.367, 1.006], [5.515, 1.048, 3.251], [4.733, 1.048, 7.23], [1.34, 1.904, 4.012], [5.878, 8.986, 9.495]]}}, "run_times": ["melt and quench on the learned potential PET-MAD-S 1.6 (with VASP's single points, to correct its pressure), 6 runs (97 to 104 atoms): 2,837 to 10,269 s each on 4 vCPUs (AMD EPYC, Intel Xeon).", "r²SCAN+rVV10 relaxation in VASP, 6 runs (97 to 104 atoms): 377 to 846 s each on 16 vCPUs (AMD EPYC, Intel Xeon).", "r²SCAN response to a field in VASP, 4 runs (97 to 104 atoms): 661 to 1,809 s each on 16 vCPUs (AMD EPYC, Intel Xeon).", "r²SCAN+rVV10 force constants in VASP, 4 runs (97 to 104 atoms): 599 to 1,146 s each on 16 vCPUs (AMD EPYC).", "r²SCAN+rVV10 elastic constants in VASP, 5 runs (97 to 104 atoms): 866 to 1,236 s each on 16 vCPUs (AMD EPYC, Intel Xeon).", "HSE06 levels in VASP, 4 runs (97 to 104 atoms): 121 to 234 s each on 16 vCPUs (AMD EPYC, Intel Xeon).", "r²SCAN optical spectrum in VASP, 4 runs (97 to 104 atoms): 388 to 725 s each on 16 vCPUs (AMD EPYC, Intel Xeon).", "r²SCAN+rVV10 elastic constants in VASP, with no result: 778 s on 16 vCPUs (AMD EPYC)."]}